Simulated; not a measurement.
{"formula": "CaMg3Sn2", "space_group": "C2/m", "property": "relaxed structure and formation energy", "method": {"name": "r²SCAN", "program": "dft", "known_error": "On alloys and other crystals with few anions or none in our tests, it missed measured formation enthalpies by 0.05 eV per atom and volumes by 1.5% on average. Its competing phases and elements may have used any of our builds. Put on one zero, their energies agreed within 0.13 meV per atom in nine of ten, but about one magnetic run in fifty ended in another state."}, "notes": ["A learned potential took the relaxation's first steps, and DFT finished it. No distortion of lower symmetry was looked for, except any that an order of spins or orbitals brings, so the crystal may be unstable against one.", "The values with spin–orbit coupling rest on a further run, with no atom moved. All the others leave it out.", "The hull is built from a list of measured and predicted phases of these elements, in the same method. Most of those were relaxed by a learned potential and then loosely by DFT, which in a few left the potential's cell as it was.", "The states at the Fermi level are averaged over about 0.1 eV.", "A label such as Ca1 counts that element's sites, in the structure's order.", "The formation energy is relative to fcc Ca, hcp Mg and grey Sn.", "Our list of phases has no other structure of this formula, so none was compared.", "r²SCAN puts grey tin, the reference for Sn, about 0.1 eV per atom too far below white tin, the metal (against the real difference in Mehl et al., arXiv:2010.07168). So a metal's formation energy can be about 0.1 eV too high for each Sn atom, as our fit to measured intermetallics also finds, with a wide scatter. That changes its energy above the hull only where elemental Sn is a competing phase."], "structure": {"cell": {"a": 18.779, "b": 4.509, "c": 11.457, "beta": 104.35}, "sites": [["Ca", "2a", 0, 0, 0], ["Ca", "4i", 0.1516, 0, 0.7003], ["Mg", "2d", 0, 0.5, 0.5], ["Mg", "4i", 0.0413, 0, 0.3467], ["Mg", "4i", 0.2125, 0, 0.3899], ["Mg", "4i", 0.3222, 0, 0.027], ["Mg", "4i", 0.3798, 0, 0.7907], ["Sn", "4i", 0.1974, 0, 0.1365], ["Sn", "4i", 0.3575, 0, 0.5263], ["Sn", "4i", 0.4622, 0, 0.2041]], "relaxed_in": "r²SCAN", "before_relaxation": {"source": "a calculated one from the Alexandria database", "space_group": "C2/m", "cell": {"a": 18.978, "b": 4.497, "c": 11.526, "beta": 104.75}, "sites": [["Ca", "2a", 0, 0, 0], ["Ca", "4i", 0.1528, 0, 0.7007], ["Mg", "2d", 0, 0.5, 0.5], ["Mg", "4i", 0.0402, 0, 0.3502], ["Mg", "4i", 0.2119, 0, 0.3901], ["Mg", "4i", 0.3223, 0, 0.0279], ["Mg", "4i", 0.3812, 0, 0.7911], ["Sn", "4i", 0.1986, 0, 0.1372], ["Sn", "4i", 0.3579, 0, 0.5255], ["Sn", "4i", 0.4616, 0, 0.2036]]}}, "values": {"formation_energy_eV_per_atom": -0.366, "energy_above_hull_meV_per_atom": 89, "cohesive_energy_eV_per_atom": 2.66, "band_gap_eV": 0.0, "states_at_fermi_level_per_eV_per_atom": 0.27, "unenhanced_sommerfeld_coefficient_mJ_per_K2_per_mol_of_atoms": 0.63, "density_g_per_cm3": 3.71, "volume_Å3_per_atom": 26.11, "magnetic_order": "none", "formation_energy_with_spin_orbit_eV_per_atom": -0.368, "band_gap_with_spin_orbit_eV": 0.0, "states_at_fermi_level_with_spin_orbit_per_eV_per_atom": 0.27, "dimensions_of_bonding": 3, "is_polar": false, "nearest_neighbours_Å": {"Mg–Sn": 2.77, "Ca–Sn": 3.41}, "neighbours": {"Ca1": "6 Sn (4 at 3.45 and 2 at 3.65 Å) and 6 Mg (4 at 3.64 and 2 at 3.85 Å)", "Ca2": "6 Sn (2 at 3.41, 2 at 3.47 and 2 at 3.74 Å) and 10 Mg at 3.53 to 4.15 Å", "Mg1": "4 Sn (2 at 2.77 and 2 at 3.29 Å), 4 Mg at 3.07 Å and 4 Ca at 3.90 Å", "Mg2": "4 Sn (2 at 2.96 and 2 at 3.07 Å), 5 Mg (2 at 3.07, 1 at 3.13 and 2 at 3.30 Å) and 2 Ca at 3.53 and 3.85 Å", "Mg3": "4 Sn (1 at 2.78, 1 at 2.85 and 2 at 2.89 Å), 5 Mg (1 at 3.13, 2 at 3.25 and 2 at 3.42 Å) and 2 Ca at 3.74 Å", "Mg4": "4 Sn (3 at 2.90 and 1 at 2.92 Å), 3 Mg (1 at 3.15 and 2 at 3.46 Å) and 2 Ca at 3.78 Å", "Mg5": "4 Sn (2 at 2.91 and 2 at 2.95 Å), 5 Mg (1 at 3.15, 2 at 3.25 and 2 at 3.30 Å) and 2 Ca at 3.64 Å", "Sn1": "6 Mg at 2.85 to 2.92 Å and 3 Ca (1 at 3.65 and 2 at 3.74 Å)", "Sn2": "7 Mg at 2.77 to 3.07 Å and 2 Ca at 3.41 Å", "Sn3": "5 Mg at 2.90 to 3.29 Å and 4 Ca (2 at 3.45 and 2 at 3.47 Å)"}, "shortest_distances_of_other_pairs_Å": {"Sn–Sn": 3.98}, "lowest_mixture_of_other_formulas": [{"formula": "Mg2Sn", "space_group": "Fm-3m", "share_of_atoms": 0.5, "formation_energy_eV_per_atom": -0.26, "structure_is_from": "the Materials Project"}, {"formula": "CaMgSn", "space_group": "Pnma", "share_of_atoms": 0.5, "formation_energy_eV_per_atom": -0.65, "structure_is_from": "the Materials Project"}], "energy_above_that_mixture_meV_per_atom": 89}, "notes_on_the_results": {"notes": ["No moments survive from a start with parallel spins.", "Its electrons could fill whole bands, but these overlap the next by at least 0.87 eV."]}, "run_times": {"relaxation_and_ground_state": ["The learned potential PET-MAD, first guess at the structure, which DFT may not use (18 atoms): 10 s on 4 vCPUs (Intel Xeon).", "r²SCAN single point (18 atoms, 25 k-points, spin-polarised): 55 s on 4 vCPUs (Intel Xeon).", "r²SCAN single point, 3 runs (18 atoms): from 4 s (81 k-points, light settings) to 15 s (81 k-points, spin-polarised, light settings) on 16 vCPUs, summing to 32 s.", "r²SCAN relaxation (18 atoms, 96 k-points, 5 steps): 16 s on 16 vCPUs (AMD EPYC).", "r²SCAN single point with band energies (18 atoms, 120 k-points, bands at 138 k-points): 16 s on 16 vCPUs (AMD EPYC).", "r²SCAN single point with density of states (18 atoms, 60 k-points, 480-point k-mesh for the density of states): 17 s on 16 vCPUs (AMD EPYC).", "r²SCAN+SOC single point with density of states (18 atoms, 60 k-points, 480-point k-mesh for the density of states): 3.1 min on 16 vCPUs (Intel Xeon).", "Together these used 76 vCPU-minutes."]}}